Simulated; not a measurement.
{"formula": "Sr2AgGeSi2", "space_group": "Fmmm", "property": "optical response and colour of a metal", "method": {"name": "r²SCAN", "program": "dft", "known_error": "In our tests on 21 metals, its reflectance near 633 nm missed the measured one by 4 percentage points in the median, but by 19 to 28 in copper, TiN and AuAl₂, and in an earlier test by 38 in VN."}, "notes": ["The spectrum is that of independent particles, without local fields or spin–orbit coupling. The free electrons' damping isn't calculated, but taken as 0.1 eV. The transitions between bands are smeared by 0.1 eV, and their lifetimes, which would smooth peaks and dips, are left out.", "A reflectance is a flat surface's at normal incidence, and the colour is that of its mirror reflection in daylight. They and ε are means over polarisations. The film is free-standing and has that mean ε, and the sunlight is AM1.5G. The sphere is far smaller than the wavelength, and a value for a range is a mean over photon energy. The dip is the lowest clear local minimum from 390 to 750 nm, and its place is only rough.", "The lowest plasmon is taken as the first energy at which ε₁ rises through zero with an ε₂ under 2, or under 5 if that zero is sharp. The strongest peak of energy loss can lie far higher. Over 8 eV ε₁ often grazes zero, so the plasmon can be many eV wide, and another zero could have counted. Its energy hasn't been tested against measurement."], "values": {"unscreened_plasma_energy_of_free_electrons_eV": 1.61, "least_unscreened_plasma_energy_over_polarisations_eV": 1.28, "polarisation_of_plasmon_and_onset": "along a", "lowest_plasmon_eV": 12.59, "interband_onset_eV": null, "reflectance_percent": {"450 nm": 46, "550 nm": 42, "633 nm": 39, "650 nm": 39}, "permittivity_at_633_nm": {"ε1": 14, "ε2": 13}, "dip_in_reflectance": {"wavelength_nm": 400, "reflectance_percent": 41}, "interband_ε2": {"0.5 eV": 7.1, "0.75 eV": 11, "1 eV": 19, "1.25 eV": 11, "1.5 eV": 8.9, "2 eV": 14, "3 eV": 12, "5 eV": 7.2}, "colour_CIELAB": {"L*": 71, "a*": -2, "b*": -4, "C*": 4}, "sunlight_absorbed_by_an_opaque_piece_percent": 59, "daylight_through_a_10_nm_film_percent": 26, "width_of_hyperbolic_range_eV": 0.0, "absorption_of_a_small_sphere_in_water_um2_per_um3": {"400 to 700 nm": 11, "700 to 1350 nm": 5.3}, "mean_interband_ε2_from_800_to_2500_nm": 12}, "structure": {"cell": {"a": 8.536, "b": 9.283, "c": 14.747}, "sites": [["Sr", "8f", 0.25, 0.25, 0.25], ["Sr", "8h", 0, 0.2462, 0], ["Ag", "8i", 0, 0, 0.3377], ["Ge", "8i", 0, 0, 0.1623], ["Si", "16n", 0.246, 0, 0.0797]], "relaxed_in": "r²SCAN", "starting_structure": "a calculated one from the Open Quantum Materials Database"}, "ground_state": {"method": "r²SCAN", "program": "dft", "energy_above_hull_meV_per_atom": 1, "magnetic_order": "none"}, "notes_on_the_results": {"notes": ["The free electrons' plasma energy is 1.61 eV (2.0 along a, 1.3 along b and 1.4 along c). The plasmon is given for light polarised along a, where the crystal conducts best. That polarisation's ε₁ first rises through zero at 0.42 eV, but with an ε₂ of 14 that is too damped to count as a plasmon. The lowest zero that is sharp, or has little loss, is the plasmon at 12.59 eV.", "Up to 8 eV, the mean ε₂ of the transitions between bands has local peaks of 19 at 1.0 eV and 17 at 2.4 eV. For light polarised along a, the ε₂ of the transitions between bands is already over 1 at 0.3 eV, the lowest energy that is looked at, so no onset is given. A clear window, in which it stays under 1 just above the plasmon, is looked for only where the plasmon lies under 5 eV.", "At 633 nm, by axis, ε is 17 + 19i along a, 4.2 + 4.5i along b and 20 + 16i along c. Depending on the polarisation, it reflects 48% along a, 22% along b and 47% along c, a contrast of 26 points.", "The absorption of a small sphere of it in water has no strong, clear peak between 0.5 and 5 eV, but rises to 72 μm² per μm³ by 5 eV. The sphere's plasmon needs ε₁ near −3.5 and a small ε₂.", "From 3.32 eV to 5.09 eV, ε₁ is negative for one polarisation and positive for another, and that is the widest of several such stretches. But to count as hyperbolic it has to be larger in size than ε₂ in both, and no such range is 0.05 eV wide. Within that stretch it comes nearest at 4.32 eV, where ε is −2.5 + 9.4i along a, 3.6 + 7.7i along b and −4.4 + 8.7i along c."]}, "run_times": {"this_property": ["r²SCAN single point with independent-particle optics (12 atoms, 200 k-points, 100-point k-mesh for the optics, 164 bands, k·p interpolation between the k-points): 2.0 min on 4 vCPUs (AMD EPYC)."]}}